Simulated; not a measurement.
{"formula": "BiInS2", "space_group": "P3m1", "property": "band gap", "method": {"name": "HSE06, without phonons or spin–orbit coupling, but for the values that name the coupling", "program": "dft", "known_error": "In our tests on 56 compounds of Tl, Pb or Bi, HSE06 without spin–orbit coupling missed the measured gap by 0.5 eV on average, and was usually too wide."}, "notes": ["HSE06's band edges were sought on its k-mesh, at points where the ground state's bands lie at or near their edges, and where its own levels pointed to a narrower gap. So a place that symmetry doesn't fix is usually taken from those bands, and is only rough.", "The change that spin–orbit coupling makes to the gap is from HSE06 made self-consistent with it.", "In our tests on 16 gaps under 4 eV, HSE06 with the coupling was 0.2 eV narrower than measured on average, and it can be 1 eV narrower in an ionic crystal.", "Coordinates of k are in the reciprocal axes of the conventional cell."], "structure": {"cell": {"a": 3.97, "c": 8.609}, "sites": [["Bi", "1a", 0, 0, 0], ["In", "1b", "1/3", "2/3", 0.4176], ["S", "1b", "1/3", "2/3", 0.8291], ["S", "1c", "2/3", "1/3", 0.2169]], "relaxed_in": "r²SCAN+rVV10", "starting_structure": "a calculated one from the Alexandria database"}, "values": {"band_gap_eV": 1.58, "gap_type": "indirect", "valence_top_at": "near k = (0.04, 0.04, 0)", "conduction_bottom_at": "L", "least_direct_gap_eV": 1.76, "least_direct_gap_at": "Γ", "band_gap_with_spin_orbit_eV": 1.05, "gap_type_with_spin_orbit": "direct, or nearly so", "least_direct_gap_with_spin_orbit_eV": 1.05}, "ground_state": {"method": "r²SCAN+rVV10", "program": "dft", "energy_above_hull_meV_per_atom": 215, "band_gap_eV": 1.31, "band_gap_with_spin_orbit_eV": 0.84, "magnetic_order": "none"}, "notes_on_the_results": {"notes": ["The remaining notes are on the crystal's structure and ground state.", "Another structure of this formula, one from Alexandria in space group P2_1/m, lies 186 meV per atom below the crystal."]}, "run_times": {"this_property": ["HSE06 single point with band energies, 2 runs (4 atoms): 8 s (36 k-points, bands at 3 k-points) and 38 s (196 k-points, bands at 6 k-points) on 16 vCPUs.", "HSE06+SOC single point with band energies (4 atoms, 36 k-points, bands at 3 k-points): 95 s on 16 vCPUs (Intel Xeon).", "Together these used 38 vCPU-minutes."]}}